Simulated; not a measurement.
{"formula": "Sr2LaNbN4", "space_group": "Pmn2_1", "property": "large polarons", "method": {"name": "r²SCAN, by Fröhlich's model and Feynman's solution of it, from the band masses, the Born charges and the vibrations at Γ", "program": "dft", "known_error": "In our tests on six simple semiconductors and halides, the electrons' coupling lay within 20% of the value that follows from measurements in five (listed by Devreese, arXiv:cond-mat/0004497) and was half of it in CuCl (whose measured phonon we took from memory), and holes, edges of d or f bands and compounds of Pb, Bi or Po weren't tested."}, "notes": ["Masses are in electron masses, at the polar phonons' energy from each band edge, and α is the Fröhlich coupling. The model leaves out short-range forces, which can trap a carrier whatever its α.", "Here k is in the reciprocal vectors of the cell that is given.", "The remaining notes are on the crystal's structure and ground state.", "The gap in r²SCAN is typically 20 to 30% too narrow, by our tests."], "caution": "Some of these results are doubtful; see the notes after them.", "values": {"electron_frohlich_coupling": 1.7, "electron_polaron_binding_meV": 100, "electron_polaron_mass_m_e": 1.3, "hole_frohlich_coupling": null, "hole_polaron_binding_meV": null, "hole_polaron_mass_m_e": null, "mean_longitudinal_polar_phonon_meV": 57}, "structure": {"cell": {"a": 7.767, "b": 7.113, "c": 5.64}, "sites": [["Sr", "4b", 0.2448, 0.1664, 0], ["La", "2a", 0, 0.3614, 0.494], ["Nb", "2a", 0, 0.6736, 0.9693], ["N", "2a", 0, 0.4047, 0.0546], ["N", "2a", 0, 0.6668, 0.6284], ["N", "4b", 0.2191, 0.8053, 0.0438]], "relaxed_in": "r²SCAN", "starting_structure": "a calculated one from the Alexandria database"}, "ground_state": {"method": "r²SCAN", "program": "dft", "energy_above_hull_meV_per_atom": 21, "magnetic_order": "none"}, "notes_on_the_results": {"notes": ["ε∞ is 5.54 and ε₀ is 14.3, and 1/ε∞ − 1/ε₀, as a mean over directions, is 0.109. The longitudinal polar modes that screen most lie between 29 and 87 meV.", "Electrons, at the zone-boundary point k = (0, 0.5, 0): the conductivity mass is 0.92, and α uses ⟨√m⟩² = 0.97. Summed over the polar modes, α is 1.70, and with a mean phonon of 57 meV the length √(ħ/2mω) is 8.3 Å. The polaron is bound by 99.5 meV, and its mass is 1.3.", "Holes, at Γ: the conductivity mass is 2.4, and α uses ⟨√m⟩² = 2.7. Summed over the polar modes, α is 2.81, and with a mean phonon of 57 meV the length √(ħ/2mω) is 5.0 Å. The polaron is bound by 166 meV, and its mass is 5.3. With the band's anisotropy, the coupling adds to the polaron's mass, to first order, as α = 3.60 would in a round band. By direction and band, the masses run from about 1.5 to 20 or more, so one mass stands for them only roughly. So heavy a carrier, with so short a length, may really be a small polaron, which this model doesn't describe. Many carriers would lie further from the edge than the band was followed, so the conductivity mass and the polaron's mass are rough. The band is no ellipsoid, and by a rough estimate its warping could change the polaron's mass by over a fifth. None of these numbers for the holes counts as a value, since in r²SCAN another valley, or a flat stretch of the band, lies within 0.05 eV of their edge, and the model leaves that out.", "Each band within 0.12 eV of an edge is calculated out to 0.4 Å⁻¹ from it, and interpolated smoothly between the calculated directions. The conductivity mass is from the carriers' mean squared speed in those bands, by Boltzmann's weights. Their kT is set to two fifths of the phonons' energy, so that a parabolic band's current would be carried at that energy.", "For the coupling and the range of masses, a band is taken as a parabola in each direction, which understates α and the polaron's mass where it flattens further out. Where it doesn't reach the phonons' energy, the parabola is fitted where it comes nearest to that, and is rough. In the coupling, a split-off band counts by its Boltzmann factor at 300 K, or is left out if it's over 0.04 eV away and flat in some direction. A polaron's mass is the conductivity mass times the factor that Feynman's whole solution gives for the ellipsoid that best fits its band.", "The stiffness against its softest strain is too small, or too uncertain, to tell whether the structure is mechanically stable."]}, "run_times": {"this_property": ["r²SCAN DFPT Γ-point phonons, permittivity and Born charges with their ground state (16 atoms, 48 k-points, further k-points of its own for the field's response): 65 s on 16 vCPUs (AMD EPYC).", "r²SCAN single point with band energies, 2 runs (16 atoms, 36 k-points, bands at 56 k-points): 16 s each on 16 vCPUs (AMD EPYC).", "Together these used 26 vCPU-minutes."]}}